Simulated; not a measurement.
{"series": "A free film of Hf0.5Zr0.5O2, 6 layers of cations thick, with 4 in each, at its crystal's own lattice, with 2 × (H2O taken up) on each face of the cell, doped with 1 × (1 La for Hf and 1 interstitial H) in the cell", "what_changes": "the phase and its face", "about": "These values are gathered from the members' own records, and the series may have further members that aren't given here. A pair of members is compared in the methods that have both. The methods disagree on it if two put it in opposite orders, each by more than any stated margin, and it's otherwise too close to tell if one is within that margin. Signs are counted likewise. A percentage is null where the mean size is within the margin. Agreement between methods doesn't show that they're right.", "quantities": [{"quantity": "the segregation energy from the middle to the top layer, in eV for each atom of the first-named dopant", "methods_and_checks": ["Single points, in VASP unless another code is named, on r²SCAN+rVV10 structures that the learned potential PET-MAD searched, at 0 K with static nuclei. One-shot HSE06 is HSE06's energy and levels on r²SCAN+rVV10's orbitals, without self-consistency. Each member is in the lowest form that was found to keep its phase and its dopants' depth, and their sites in those needn't be alike. r²SCAN+rVV10's segregation energies, against 4 estimated from annealed surfaces (Y in ZrO2 and Al2O3, Ca in MgO and Mg in Al2O3): 143% off on average (our mark is 50%), and 3 are too large in size; 4 of 4 have the right sign. This missed our marks. Their trends across dopants, and the solution energies, are unchecked. A search with twice the effort, from another seed, found a lower form, by over 0.05 eV a cell, in 3 of 35 of the dopants' depths that keep their phase. The largest gain was 1.05 eV a cell, or 70% of their mean solution energy."], "members": [{"member": "monoclinic (P2₁/c), (-111)", "r²SCAN+rVV10": -1.47, "r²SCAN": -1.522, "PBEsol": -1.371, "LDA": -1.351, "one-shot HSE06": -1.578}, {"member": "tetragonal (P4₂/nmc), (101)", "r²SCAN+rVV10": -1.803, "r²SCAN": -1.551, "PBEsol": -1.613, "LDA": -2.045, "one-shot HSE06": -1.469}], "agreement": {"margin": 0.03, "all methods": {"on_each_member's_sign": {"agree": 2, "disagree": 0}, "on_each_pair's_order": {"agree": 0, "disagree": 1}}, "r²SCAN against r²SCAN+rVV10": {"on_each_member's_sign": {"agree": 2, "disagree": 0}, "on_each_pair's_order": {"agree": 0, "disagree": 0, "too_close_to_tell": 1}, "mean_difference": 0.1, "mean_absolute_difference_as_percent_of_the_mean_size": 9.3, "mean_absolute_difference_in_changes_between_members_as_percent_of_their_mean_size": 91.3}, "PBEsol against r²SCAN+rVV10": {"on_each_member's_sign": {"agree": 2, "disagree": 0}, "on_each_pair's_order": {"agree": 1, "disagree": 0}, "mean_difference": 0.144, "mean_absolute_difference_as_percent_of_the_mean_size": 8.8, "mean_absolute_difference_in_changes_between_members_as_percent_of_their_mean_size": 27.3}, "LDA against r²SCAN+rVV10": {"on_each_member's_sign": {"agree": 2, "disagree": 0}, "on_each_pair's_order": {"agree": 1, "disagree": 0}, "mean_difference": -0.0615, "mean_absolute_difference_as_percent_of_the_mean_size": 11.0, "mean_absolute_difference_in_changes_between_members_as_percent_of_their_mean_size": 108.4}, "one-shot HSE06 against r²SCAN+rVV10": {"on_each_member's_sign": {"agree": 2, "disagree": 0}, "on_each_pair's_order": {"agree": 0, "disagree": 1}, "mean_difference": 0.113, "mean_absolute_difference_as_percent_of_the_mean_size": 13.5, "mean_absolute_difference_in_changes_between_members_as_percent_of_their_mean_size": 132.7}}}, {"quantity": "the segregation energy from the middle to the second layer, in eV for each atom of the first-named dopant", "methods_and_checks": ["Single points, in VASP unless another code is named, on r²SCAN+rVV10 structures that the learned potential PET-MAD searched, at 0 K with static nuclei. One-shot HSE06 is HSE06's energy and levels on r²SCAN+rVV10's orbitals, without self-consistency. Each member is in the lowest form that was found to keep its phase and its dopants' depth, and their sites in those needn't be alike. r²SCAN+rVV10's segregation energies, against 4 estimated from annealed surfaces (Y in ZrO2 and Al2O3, Ca in MgO and Mg in Al2O3): 143% off on average (our mark is 50%), and 3 are too large in size; 4 of 4 have the right sign. This missed our marks. Their trends across dopants, and the solution energies, are unchecked. A search with twice the effort, from another seed, found a lower form, by over 0.05 eV a cell, in 3 of 35 of the dopants' depths that keep their phase. The largest gain was 1.05 eV a cell, or 70% of their mean solution energy."], "members": [{"member": "monoclinic (P2₁/c), (-111)", "r²SCAN+rVV10": 0.01, "r²SCAN": -0.038, "PBEsol": -0.084, "LDA": -0.132, "one-shot HSE06": -0.146}, {"member": "tetragonal (P4₂/nmc), (101)", "r²SCAN+rVV10": -0.602, "r²SCAN": -0.498, "PBEsol": -0.581, "LDA": -0.758, "one-shot HSE06": -0.432}], "agreement": {"margin": 0.03, "all methods": {"on_each_member's_sign": {"agree": 1, "disagree": 0, "too_close_to_tell": 1}, "on_each_pair's_order": {"agree": 1, "disagree": 0}}, "r²SCAN against r²SCAN+rVV10": {"on_each_member's_sign": {"agree": 1, "disagree": 0, "too_close_to_tell": 1}, "on_each_pair's_order": {"agree": 1, "disagree": 0}, "mean_difference": 0.028, "mean_absolute_difference_as_percent_of_the_mean_size": 24.8, "mean_absolute_difference_in_changes_between_members_as_percent_of_their_mean_size": 24.8}, "PBEsol against r²SCAN+rVV10": {"on_each_member's_sign": {"agree": 1, "disagree": 0, "too_close_to_tell": 1}, "on_each_pair's_order": {"agree": 1, "disagree": 0}, "mean_difference": -0.0365, "mean_absolute_difference_as_percent_of_the_mean_size": 18.8, "mean_absolute_difference_in_changes_between_members_as_percent_of_their_mean_size": 18.8}, "LDA against r²SCAN+rVV10": {"on_each_member's_sign": {"agree": 1, "disagree": 0, "too_close_to_tell": 1}, "on_each_pair's_order": {"agree": 1, "disagree": 0}, "mean_difference": -0.149, "mean_absolute_difference_as_percent_of_the_mean_size": 48.7, "mean_absolute_difference_in_changes_between_members_as_percent_of_their_mean_size": 2.3}, "one-shot HSE06 against r²SCAN+rVV10": {"on_each_member's_sign": {"agree": 1, "disagree": 0, "too_close_to_tell": 1}, "on_each_pair's_order": {"agree": 1, "disagree": 0}, "mean_difference": 0.007, "mean_absolute_difference_as_percent_of_the_mean_size": 53.3, "mean_absolute_difference_in_changes_between_members_as_percent_of_their_mean_size": 53.3}}}, {"quantity": "the segregation energy from the second to the top layer, in eV for each atom of the first-named dopant", "methods_and_checks": ["Single points, in VASP unless another code is named, on r²SCAN+rVV10 structures that the learned potential PET-MAD searched, at 0 K with static nuclei. One-shot HSE06 is HSE06's energy and levels on r²SCAN+rVV10's orbitals, without self-consistency. Each member is in the lowest form that was found to keep its phase and its dopants' depth, and their sites in those needn't be alike. r²SCAN+rVV10's segregation energies, against 4 estimated from annealed surfaces (Y in ZrO2 and Al2O3, Ca in MgO and Mg in Al2O3): 143% off on average (our mark is 50%), and 3 are too large in size; 4 of 4 have the right sign. This missed our marks. Their trends across dopants, and the solution energies, are unchecked. A search with twice the effort, from another seed, found a lower form, by over 0.05 eV a cell, in 3 of 35 of the dopants' depths that keep their phase. The largest gain was 1.05 eV a cell, or 70% of their mean solution energy."], "members": [{"member": "monoclinic (P2₁/c), (-111)", "r²SCAN+rVV10": -1.48, "r²SCAN": -1.485, "PBEsol": -1.287, "LDA": -1.22, "one-shot HSE06": -1.431}, {"member": "tetragonal (P4₂/nmc), (101)", "r²SCAN+rVV10": -1.201, "r²SCAN": -1.053, "PBEsol": -1.032, "LDA": -1.287, "one-shot HSE06": -1.038}], "agreement": {"margin": 0.03, "all methods": {"on_each_member's_sign": {"agree": 2, "disagree": 0}, "on_each_pair's_order": {"agree": 0, "disagree": 1}}, "r²SCAN against r²SCAN+rVV10": {"on_each_member's_sign": {"agree": 2, "disagree": 0}, "on_each_pair's_order": {"agree": 1, "disagree": 0}, "mean_difference": 0.0715, "mean_absolute_difference_as_percent_of_the_mean_size": 5.7, "mean_absolute_difference_in_changes_between_members_as_percent_of_their_mean_size": 54.8}, "PBEsol against r²SCAN+rVV10": {"on_each_member's_sign": {"agree": 2, "disagree": 0}, "on_each_pair's_order": {"agree": 1, "disagree": 0}, "mean_difference": 0.181, "mean_absolute_difference_as_percent_of_the_mean_size": 13.5, "mean_absolute_difference_in_changes_between_members_as_percent_of_their_mean_size": 8.6}, "LDA against r²SCAN+rVV10": {"on_each_member's_sign": {"agree": 2, "disagree": 0}, "on_each_pair's_order": {"agree": 0, "disagree": 1}, "mean_difference": 0.087, "mean_absolute_difference_as_percent_of_the_mean_size": 12.9, "mean_absolute_difference_in_changes_between_members_as_percent_of_their_mean_size": 124.0}, "one-shot HSE06 against r²SCAN+rVV10": {"on_each_member's_sign": {"agree": 2, "disagree": 0}, "on_each_pair's_order": {"agree": 1, "disagree": 0}, "mean_difference": 0.106, "mean_absolute_difference_as_percent_of_the_mean_size": 7.9, "mean_absolute_difference_in_changes_between_members_as_percent_of_their_mean_size": 40.9}}}, {"quantity": "the solution energy in the middle, against the dopants' and the host's own compounds and free H2O at 0 K, in eV for each atom of the first-named dopant", "methods_and_checks": ["Single points, in VASP unless another code is named, on r²SCAN+rVV10 structures that the learned potential PET-MAD searched, at 0 K with static nuclei. One-shot HSE06 is HSE06's energy and levels on r²SCAN+rVV10's orbitals, without self-consistency. Each member is in the lowest form that was found to keep its phase and its dopants' depth, and their sites in those needn't be alike. r²SCAN+rVV10's segregation energies, against 4 estimated from annealed surfaces (Y in ZrO2 and Al2O3, Ca in MgO and Mg in Al2O3): 143% off on average (our mark is 50%), and 3 are too large in size; 4 of 4 have the right sign. This missed our marks. Their trends across dopants, and the solution energies, are unchecked. A search with twice the effort, from another seed, found a lower form, by over 0.05 eV a cell, in 3 of 35 of the dopants' depths that keep their phase. The largest gain was 1.05 eV a cell, or 70% of their mean solution energy."], "members": [{"member": "monoclinic (P2₁/c), (-111)", "r²SCAN+rVV10": 0.775, "r²SCAN": 0.895, "PBEsol": 0.739, "LDA": 0.482, "one-shot HSE06": 1.007}, {"member": "tetragonal (P4₂/nmc), (101)", "r²SCAN+rVV10": 0.057, "r²SCAN": -0.105, "PBEsol": 0.063, "LDA": 0.297, "one-shot HSE06": -0.108}], "agreement": {"margin": 0.03, "all methods": {"on_each_member's_sign": {"agree": 1, "disagree": 1}, "on_each_pair's_order": {"agree": 1, "disagree": 0}}, "r²SCAN against r²SCAN+rVV10": {"on_each_member's_sign": {"agree": 1, "disagree": 1}, "on_each_pair's_order": {"agree": 1, "disagree": 0}, "mean_difference": -0.021, "mean_absolute_difference_as_percent_of_the_mean_size": 33.9, "mean_absolute_difference_in_changes_between_members_as_percent_of_their_mean_size": 39.3}, "PBEsol against r²SCAN+rVV10": {"on_each_member's_sign": {"agree": 2, "disagree": 0}, "on_each_pair's_order": {"agree": 1, "disagree": 0}, "mean_difference": -0.015, "mean_absolute_difference_as_percent_of_the_mean_size": 5.0, "mean_absolute_difference_in_changes_between_members_as_percent_of_their_mean_size": 5.8}, "LDA against r²SCAN+rVV10": {"on_each_member's_sign": {"agree": 2, "disagree": 0}, "on_each_pair's_order": {"agree": 1, "disagree": 0}, "mean_difference": -0.0265, "mean_absolute_difference_as_percent_of_the_mean_size": 64.1, "mean_absolute_difference_in_changes_between_members_as_percent_of_their_mean_size": 74.2}, "one-shot HSE06 against r²SCAN+rVV10": {"on_each_member's_sign": {"agree": 1, "disagree": 1}, "on_each_pair's_order": {"agree": 1, "disagree": 0}, "mean_difference": 0.0335, "mean_absolute_difference_as_percent_of_the_mean_size": 47.7, "mean_absolute_difference_in_changes_between_members_as_percent_of_their_mean_size": 55.3}}}, {"quantity": "the solution energy in the top layer, against the dopants' and the host's own compounds and free H2O at 0 K, in eV for each atom of the first-named dopant", "methods_and_checks": ["Single points, in VASP unless another code is named, on r²SCAN+rVV10 structures that the learned potential PET-MAD searched, at 0 K with static nuclei. One-shot HSE06 is HSE06's energy and levels on r²SCAN+rVV10's orbitals, without self-consistency. Each member is in the lowest form that was found to keep its phase and its dopants' depth, and their sites in those needn't be alike. r²SCAN+rVV10's segregation energies, against 4 estimated from annealed surfaces (Y in ZrO2 and Al2O3, Ca in MgO and Mg in Al2O3): 143% off on average (our mark is 50%), and 3 are too large in size; 4 of 4 have the right sign. This missed our marks. Their trends across dopants, and the solution energies, are unchecked. A search with twice the effort, from another seed, found a lower form, by over 0.05 eV a cell, in 3 of 35 of the dopants' depths that keep their phase. The largest gain was 1.05 eV a cell, or 70% of their mean solution energy."], "members": [{"member": "monoclinic (P2₁/c), (-111)", "r²SCAN+rVV10": -0.695, "r²SCAN": -0.627, "PBEsol": -0.632, "LDA": -0.869, "one-shot HSE06": -0.571}, {"member": "tetragonal (P4₂/nmc), (101)", "r²SCAN+rVV10": -1.746, "r²SCAN": -1.656, "PBEsol": -1.55, "LDA": -1.747, "one-shot HSE06": -1.577}], "agreement": {"margin": 0.03, "all methods": {"on_each_member's_sign": {"agree": 2, "disagree": 0}, "on_each_pair's_order": {"agree": 1, "disagree": 0}}, "r²SCAN against r²SCAN+rVV10": {"on_each_member's_sign": {"agree": 2, "disagree": 0}, "on_each_pair's_order": {"agree": 1, "disagree": 0}, "mean_difference": 0.079, "mean_absolute_difference_as_percent_of_the_mean_size": 6.5, "mean_absolute_difference_in_changes_between_members_as_percent_of_their_mean_size": 2.1}, "PBEsol against r²SCAN+rVV10": {"on_each_member's_sign": {"agree": 2, "disagree": 0}, "on_each_pair's_order": {"agree": 1, "disagree": 0}, "mean_difference": 0.129, "mean_absolute_difference_as_percent_of_the_mean_size": 10.6, "mean_absolute_difference_in_changes_between_members_as_percent_of_their_mean_size": 12.7}, "LDA against r²SCAN+rVV10": {"on_each_member's_sign": {"agree": 2, "disagree": 0}, "on_each_pair's_order": {"agree": 1, "disagree": 0}, "mean_difference": -0.0875, "mean_absolute_difference_as_percent_of_the_mean_size": 7.2, "mean_absolute_difference_in_changes_between_members_as_percent_of_their_mean_size": 16.5}, "one-shot HSE06 against r²SCAN+rVV10": {"on_each_member's_sign": {"agree": 2, "disagree": 0}, "on_each_pair's_order": {"agree": 1, "disagree": 0}, "mean_difference": 0.147, "mean_absolute_difference_as_percent_of_the_mean_size": 12.0, "mean_absolute_difference_in_changes_between_members_as_percent_of_their_mean_size": 4.3}}}, {"quantity": "the change in the top's vacuum level over the bottom's, with the dopants in the top layer, in eV", "methods_and_checks": ["Single points, in VASP unless another code is named, on r²SCAN+rVV10 structures that the learned potential PET-MAD searched, at 0 K with static nuclei. One-shot HSE06 is HSE06's energy and levels on r²SCAN+rVV10's orbitals, without self-consistency. Each member is in the lowest form that was found to keep its phase and its dopants' depth, and their sites in those needn't be alike. It hasn't been checked against measurements. A search with twice the effort, from another seed, found a lower form, by over 0.05 eV a cell, in 3 of 35 of the dopants' depths that keep their phase. The largest gain was 1.05 eV a cell, or 70% of their mean solution energy. With hydrogen on the faces, the levels depend on which of several nearly tied arrangements is lowest. In 33 of our first 94 watered films with several forms, those within 0.1 eV of each other differed by over 0.5 eV in the vacuum's step, and by up to 1.9 eV, or 30% of an ionisation energy. A doped film often has several nearly tied forms, and which is lowest can change the vacuum's step by 1 eV, or as much as its whole size."], "members": [{"member": "monoclinic (P2₁/c), (-111)", "r²SCAN+rVV10": -0.22, "r²SCAN": -0.22, "PBEsol": -0.2, "LDA": -0.2}, {"member": "tetragonal (P4₂/nmc), (101)", "r²SCAN+rVV10": -0.91, "r²SCAN": -0.91, "PBEsol": -0.82, "LDA": -0.81}], "agreement": {"margin": 0.05, "all methods": {"on_each_member's_sign": {"agree": 2, "disagree": 0}, "on_each_pair's_order": {"agree": 1, "disagree": 0}}, "r²SCAN against r²SCAN+rVV10": {"on_each_member's_sign": {"agree": 2, "disagree": 0}, "on_each_pair's_order": {"agree": 1, "disagree": 0}, "mean_difference": 0.0, "mean_absolute_difference_as_percent_of_the_mean_size": 0.0, "mean_absolute_difference_in_changes_between_members_as_percent_of_their_mean_size": 0.0}, "PBEsol against r²SCAN+rVV10": {"on_each_member's_sign": {"agree": 2, "disagree": 0}, "on_each_pair's_order": {"agree": 1, "disagree": 0}, "mean_difference": 0.055, "mean_absolute_difference_as_percent_of_the_mean_size": 9.7, "mean_absolute_difference_in_changes_between_members_as_percent_of_their_mean_size": 10.1}, "LDA against r²SCAN+rVV10": {"on_each_member's_sign": {"agree": 2, "disagree": 0}, "on_each_pair's_order": {"agree": 1, "disagree": 0}, "mean_difference": 0.06, "mean_absolute_difference_as_percent_of_the_mean_size": 10.6, "mean_absolute_difference_in_changes_between_members_as_percent_of_their_mean_size": 11.6}}}]}